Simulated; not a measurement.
{"formula": "NdZn3", "space_group": "Pnma", "property": "Bader charges", "method": {"name": "r²SCAN, with Bader's analysis of the density", "program": "our DFT code", "known_error": "In our tests on ten compounds of lanthanides with 4f in the core, our DFT code's charge on the lanthanide was 0.03 to 0.08 e higher than VASP's, and no other element's differed by more."}, "notes": ["Sites are numbered by element in the order of the structure's list, and are given only where an element's atoms differ by 0.05 e or more.", "A Bader charge is not an oxidation state: in a salt it's usually smaller, and in an alloy it also counts how the atoms share the space.", "Our own script averages the atoms' charges, and gives any maximum of the density on a bond between two like atoms of a non-metal or metalloid to those atoms.", "Electrons between the atoms, as in an electride, count as an atom's unless the density has a maximum there.", "The remaining notes are on the crystal's structure and ground state.", "Nd is calculated as trivalent, with its 4f electrons held in the core, so their moment and levels are left out. Its PAW file is pslibrary's, regenerated with an added f projector that was set by agreement with VASP."], "structure": {"cell": {"a": 6.705, "b": 4.494, "c": 10.226}, "sites": [["Nd", "4c", 0.2203, 0.25, 0.1531], ["Zn", "4c", 0.0907, 0.25, 0.8521], ["Zn", "4c", 0.2698, 0.25, 0.4515], ["Zn", "4c", 0.4648, 0.25, 0.8898]], "relaxed_in": "r²SCAN", "starting_structure": "a calculated one from the Materials Project"}, "values": {"mean_charges_e": {"Nd": 1.39, "Zn": -0.46}, "charges_of_unlike_sites_e": {"Zn1": -0.48, "Zn2": -0.53, "Zn3": -0.38}, "mean_basin_volumes_Å3": {"Nd": 20.7, "Zn": 18.8}}, "ground_state": {"method": "r²SCAN", "program": "our DFT code", "energy_above_hull_meV_per_atom": 9, "magnetic_order_without_4f_moments": "none"}, "run_times": {"this_property": ["Our DFT code, r²SCAN single point with Bader charges (16 atoms, 288 k-points): 26 s on 16 vCPUs (AMD EPYC)."]}}